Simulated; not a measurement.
{"formula": "InVO4", "space_group": "Cmcm", "property": "the band gap in LAK, TASK, mTASK or HLE17, semilocal stand-ins for a hybrid", "method": {"name": "a meta-GGA made for gaps, starting from the crystal as relaxed in r²SCAN", "program": "VASP 6.6.1", "settings": {"functional": "HLE17"}, "run_in": "HLE17", "in_general": "Each meta-GGA is self-consistent on the ground state's structure and magnetic order, without spin–orbit coupling. In our tests against measured gaps, mean errors for s–p semiconductors and wide-gap insulators were: TASK +0.1 and −0.5 eV, mTASK +0.4 and +0.5, LAK −0.2 and −2.4, HLE17 −0.3 and −1.7, and r²SCAN −0.6 and −2.5. All were low for oxides with empty d shells, and TASK averaged −0.7 in oxides and fluorides. VASP gives the levels, and our own scripts find the band edges. Any check in GPAW calls Libxc through a wrapper of our own for LAK and HLE17, and makes some of its PAW files afresh.", "caveats": ["HLE17's authors scaled its exchange and correlation empirically, partly to match semiconductors' measured band gaps, and this crystal may have been among those used."]}, "structure": {"cell": {"a": 5.745, "b": 8.523, "c": 6.645}, "sites": [["In", "4a", 0, 0, 0], ["V", "4c", 0, 0.3599, 0.25], ["O", "8f", 0, 0.248, 0.0458], ["O", "8g", 0.2431, 0.9752, 0.25]], "relaxed_in": "r²SCAN", "starting_structure": "a measured one from the Crystallography Open Database"}, "values": {"band_gap_in_HLE17_in_eV": 3.25, "excess_of_the_least_direct_gap_over_the_band_gap_in_HLE17_in_eV": 0.08}, "notes_on_the_results": {"notes": ["Band gap in HLE17, by VASP, on the structure that r²SCAN gave: 3.25 eV, indirect, from Γ to the zone-boundary point k = (0, 1, 0). The least direct gap is 3.33 eV, at the zone-boundary point k = (0, 1, 0). Here k is in the reciprocal axes of the conventional cell.", "Band gap in r²SCAN itself, by our DFT code in the ground state: 3.60 eV, direct, at the zone-boundary point k = (0, 1, 0)."]}, "run_times": {"this_calculation": ["VASP, HLE17 ground state and band-edge search (12 atoms, 60 k-points): 12 min on 16 vCPUs (AMD EPYC)."]}}